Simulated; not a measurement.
{"formula": "SI2O6", "space_group": "C2/c", "property": "point defect", "of": {"defect": "interstitial O"}, "method": {"name": "r²SCAN+rVV10 supercell at one k-point, searched from several starting structures in PBEsol, corrected for its size, and set against HSE06's band edges", "program": "VASP 6.6.1, with our DFT code for the band edges and the permittivity, and pydefect 0.10.1 for the correction"}, "notes": ["Charges from +2 to −2 were calculated, in a supercell of 54 atoms whose images lie 9.8 Å apart. There, at one mean-value k-point, away from Γ, VASP relaxed 16 defect structures with PBEsol, and then, with r²SCAN+rVV10, the best at each charge that the defect held. A relaxation stops, often at its first step in the second functional, once it is predicted to gain under 4 meV more in the first or 8 meV in the second, and that gain is counted. One that runs out of steps may have up to 50 meV left. The size correction (after Kumagai and Oba) uses a static permittivity of 4 to 47 by axis.", "The remaining notes are on the crystal's structure and ground state.", "The gap in r²SCAN+rVV10 is typically 20 to 30% too narrow, by our tests."], "caution": "Some of these results are doubtful; see the notes after them.", "values": {"host_band_gap_eV": 3.08, "stable_charges": [1, 0, -2], "further_charges_may_be_stable": true, "transition_levels": [{"charges": "+1/0", "above_valence_band_eV": null, "below_conduction_band_eV": null}, {"charges": "0/-2", "above_valence_band_eV": 2.46, "below_conduction_band_eV": 0.63}], "formation_energy_with_fermi_level_at_valence_band_top_eV": {"+2": 0.22, "+1": null, "0": 0.34, "-1": 3.35, "-2": 5.24}, "formation_energy_with_fermi_level_in_mid_gap_eV": 0.34, "growth_for_these_energies": {"chemical_potentials_from_elements_at_0_K_eV": {"O": -0.38}, "in_equilibrium_with": ["solid S₂I₂O₁₁ from the Materials Project", "solid S₄I₂O₁₅ from the Materials Project"]}, "unpaired_electrons": {"+1": 1, "0": 0, "-2": 0}}, "structure": {"cell": {"a": 15.198, "b": 4.681, "c": 9.826, "beta": 125.14}, "sites": [["S", "4e", 0, 0.1852, 0.25], ["I", "8f", 0.1635, 0.2898, 0.7531], ["O", "8f", 0.0215, 0.3615, 0.1471], ["O", "8f", 0.0947, 0.0025, 0.3686], ["O", "8f", 0.2159, 0.4902, 0.1417]], "relaxed_in": "r²SCAN+rVV10", "starting_structure": "a calculated one from the Materials Project"}, "ground_state": {"method": "r²SCAN+rVV10", "program": "our DFT code", "energy_above_hull_meV_per_atom": 0, "magnetic_order": "none"}, "notes_on_the_results": {"notes": ["Aligned by the mean electrostatic potential, HSE06's valence-band top lies 0.58 eV below r²SCAN+rVV10's, and its conduction-band bottom 0.30 eV above r²SCAN+rVV10's, whose gap is 2.21 eV with the supercell's settings. These values leave out spin–orbit coupling, which narrows the ground state's gap by 0.10 eV. Unless it is said below, a deep level stays put while those edges move, so its depth changes by that edge's shift.", "The level (0/−2) takes more than one electron at once (negative U), and there the charge −1 lies 0.56 eV higher. It isn't clear whether one of its orbitals shifts with a band edge from r²SCAN to HSE06, which leaves its donor level (between 2.43 and 3.00 eV below the conduction-band bottom) unsettled.", "At a charge of −2, it has 2 I at 2.02 Å, and 2 O atoms have moved 0.8 to 0.9 Å away from it. At a charge of 0, it has 1 I at 1.73 Å. At a charge of +1, with one unpaired electron and 46% of the atoms' spin on two I and one O, it has 1 I at 1.74 Å.", "By these energies the crystal can't form from I₂ and O₂ at 1000 K and 1 bar (−1.06 eV for I and −1.10 eV for O), so the growth that needs the least of those gases is taken, whether or not it is the best. From its element at 0 K, whatever else that would form, it costs 0.38 eV less.", "At a charge of +1 the defect can capture an electron from the conduction-band bottom, which frees 2.43 eV. Its luminescence isn't settled, since its level (+1/0) turns on whether one of its orbitals moves with a band edge, which is in doubt, so these numbers are only for information. The atoms then move, by 2.5 amu^½ Å in mass-weighted distance, and give 0.50 eV to phonons, so the emission peaks at 1.93 eV. Of that relaxation, 0.29 eV is the correction for the cell's size, mostly for the ions' polarisation beyond it. The motion and its forces are only those within the cell. By the forces that set off that motion, the phonons' mean energy is 48 meV, and so the Huang–Rhys factor is 10. That makes the band 0.36 eV wide at half its height in the cold, and 0.43 eV at 300 K. The two states' parabolas cross 1.9 eV up, which is the classical barrier to capture without light. Any error in HSE06's gap passes into these energies.", "These numbers aren't settled, and are only for information. With the Fermi level at the valence-band top, the formation energy came out at −0.32 eV at a charge of +1. Counted from the valence-band top, the runs put the level (+1/0) at 0.66 eV.", "With the Fermi level less than 0.46 eV below the conduction-band bottom its energy is below zero, so it would form until it had pushed the Fermi level back.", "At a charge of +2, where it isn't stable, the last carriers may be the band's own, which only so small a cell holds near the defect. By this method, the last electron at a charge of −2 is bound hardly more deeply, if at all, than one that traps itself in the perfect crystal, which gains 0.66 eV with its self-interaction avoided. So it may belong or pass to the host, and that charge may not be stable. Each charge's spin was chosen at a k-point that splits degenerate levels, and in PBEsol unless another came close there, so a higher one may be the true one. Only its likeliest places were calculated, so a lower one may have been missed. Only the nearest neighbours are listed, so longer bonds may be left out. HSE06 often makes so wide a gap too narrow, by a few tenths of an eV or, in the widest, by over 2 eV, so levels may lie further from one edge or both than is given, and one just inside the true gap may be missed. The edges' error also passes into the formation energies of charged states, and of those with a shallow or localised carrier."], "on_the_method": {"known_error": "This sort of defect wasn't checked systematically, but donors' levels deeper than 0.1 eV were 0.4 eV from measured ones on average, and anion vacancies' 0.6 eV; formation energies were 0.5 eV off for Schottky and Frenkel pairs, nearly all in halides, and a like calculation of neutral oxygen vacancies was 0.8 eV off."}}, "run_times": {"this_property": ["Our DFT code, r²SCAN single point (18 atoms, 40 k-points): 10 s on 4 vCPUs (AMD EPYC).", "Our DFT code, r²SCAN single point (18 atoms, 135 k-points): 12 s on 16 vCPUs (AMD EPYC).", "Our DFT code, r²SCAN single point with band energies (18 atoms, 40 k-points, bands at 86 k-points): 11 s on 16 vCPUs (AMD EPYC).", "Our DFT code, r²SCAN single point with band energies, 2 runs (18 atoms, 40 k-points): 13 s (bands at 18 k-points) and 17 s (bands at 26 k-points) on 4 vCPUs (AMD EPYC).", "Our DFT code, HSE06 single point with band energies (18 atoms, 45 k-points, bands at 5 k-points): 2.6 min on 16 vCPUs (AMD EPYC).", "Our DFT code, r²SCAN single point with band energies (18 atoms, 81 k-points, bands at 4 k-points): 16 s on 4 vCPUs (AMD EPYC).", "Our DFT code, r²SCAN DFPT Γ-point phonons, permittivity and Born charges with their ground state (18 atoms, 60 k-points, further k-points of its own for the field's response): 72 s on 16 vCPUs (AMD EPYC).", "Our DFT code, r²SCAN DFPT Γ-point phonons with their ground state (18 atoms, 225 k-points): 93 s on 16 vCPUs (AMD EPYC).", "pydefect, finite-size charge corrections, 16 runs: 2 to 5 s each on 4 vCPUs, summing to 44 s.", "Its runs, timed or not, include those on the perfect crystal, and any on an element, but not those behind its hull of competing phases."]}}